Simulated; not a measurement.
{"formula": "LaYGaAl", "space_group": "F-43m", "property": "Bader charges", "method": {"name": "r²SCAN, with Bader's analysis of the density", "program": "our DFT code", "known_error": "In our tests on over 100 crystals, our DFT code's and VASP's mean charges of an element differed by 0.01 e in the median, and by about 0.3 e at most, in perchlorates, where our DFT code's match a calculation with all the electrons."}, "notes": ["A Bader charge is not an oxidation state: in a salt it's usually smaller, and in an alloy it also counts how the atoms share the space.", "Our own script averages the atoms' charges, and gives any maximum of the density on a bond between two like atoms of a non-metal or metalloid to those atoms.", "Electrons between the atoms, as in an electride, count as an atom's unless the density has a maximum there."], "values": {"mean_charges_e": {"La": 1.08, "Y": 1.44, "Ga": -1.27, "Al": -1.25}, "mean_basin_volumes_Å3": {"La": 24.4, "Y": 18.2, "Ga": 28.5, "Al": 29.6}}, "structure": {"cell": {"a": 7.385}, "sites": [["La", "4a", 0, 0, 0], ["Y", "4b", 0.5, 0.5, 0.5], ["Ga", "4c", 0.25, 0.25, 0.25], ["Al", "4d", 0.75, 0.75, 0.75]], "relaxed_in": "r²SCAN", "starting_structure": "a calculated one from the Alexandria database"}, "ground_state": {"method": "r²SCAN", "program": "our DFT code", "energy_above_hull_meV_per_atom": 109, "magnetic_order": "none"}, "run_times": {"this_property": ["Our DFT code, r²SCAN single point with Bader charges (4 atoms, 13×13×13 k-mesh): 12 s on 4 vCPUs (Intel Xeon)."]}}